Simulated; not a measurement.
{"formula": "KCu4As2", "space_group": "R-3m", "property": "surface energy and work function", "of": {"face": "(1 0 -1 1)", "terminations": ["Cu, with Cu at 0.37 Å beneath it as cut", "As, with Cu at 0.33 Å beneath it as cut"]}, "method": {"name": "r²SCAN on a slab", "program": "dft", "known_error": "In our r²SCAN tests, work functions were 0.2 eV too low on average and up to 0.7 (37 faces of 16 crystals), and five elements' mean surface energies within 21% of measurement; compounds' are untested."}, "notes": ["The surface stress is rough: in our test on one face of a metal, it went from 0.8 to 1.9 N/m with the mesh and the thickness.", "The cut breaks 14.0 Cu–As (2.42 to 2.73 Å), 11.2 Cu–Cu (2.50 to 2.60 Å) and 5.6 K–As (3.36 Å) bonds per nm², for the two new faces together.", "The slab's two sides differ, so its energy and stress are their means, and any pair of numbers is in the order of the terminations.", "The slab is bare and stoichiometric. A learned potential (PET-OMat) chose its cut and starting positions, from which r²SCAN relaxed it, with its middle held. A reconstruction may have been missed, and no other thickness was tried."], "caution": "Some of these results are doubtful; see the notes after them.", "structure": {"cell": {"a": 4.086, "c": 25.89}, "sites": [["K", "3a", 0, 0, 0], ["Cu", "6c", 0, 0, 0.1455], ["Cu", "6c", 0, 0, 0.4467], ["As", "6c", 0, 0, 0.2409]], "relaxed_in": "r²SCAN", "starting_structure": "a calculated one from the Materials Project", "slab": {"atoms": 28, "thickness_A": 14.0, "surface_cell": {"a": 4.09, "b": 8.95, "gamma": 103.2}}}, "values": {"mean_surface_energy_J_per_m2": 0.89, "work_function_eV": [3.87, 4.03], "mean_tensile_surface_stress_averaged_over_directions_N_per_m": 0.0, "outer_atoms_move_out_from_slab_middle_A": [{"Cu": -0.33}, {"As": -0.02}]}, "ground_state": {"method": "r²SCAN", "program": "dft", "energy_above_hull_meV_per_atom": 0, "magnetic_order": "none"}, "notes_on_the_results": {"notes": ["Those differ slightly, which adds to the error of any difference between the runs, and can by itself fail a check.", "Another cut of this face gives 0.86 J/m², as the mean of its two sides.", "Another cut of this face gives 0.84 J/m²."]}, "run_times": {"this_property": ["The learned potential PET-OMat, first guess at the structure, which DFT may not use (7 atoms): 8 s on 4 vCPUs (Intel Xeon).", "The learned potential PET-OMat, screening and relaxations of candidate slabs, 3 runs (at most 112 atoms): from 57 s (1 face) to 5.5 min (14 faces) on 16 vCPUs, summing to 7.6 min.", "r²SCAN relaxation in a fixed cell, 6 runs (cell with vacuum): from 65 s (28 atoms, 54 k-points, 4 steps) to 5.0 min (56 atoms, 25 k-points, 5 steps) on 16 vCPUs, summing to 14 min.", "r²SCAN single point (28 atoms, 112 k-points, cell with vacuum): 3.0 min on 16 vCPUs (Intel Xeon).", "r²SCAN single point, 8 runs: from 77 s (14 atoms, 931 k-points) to 3.4 min (56 atoms, 49 k-points, cell with vacuum) on 16 vCPUs (Intel Xeon), summing to 17 min.", "r²SCAN single point, 2 runs (7 atoms, 1,862 k-points): 1.9 to 2.5 min each on 4 vCPUs (Intel Xeon).", "Together these used 12 vCPU-hours.", "These runs were for 6 cuts of its faces together."]}}